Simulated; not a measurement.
{"formula": "FrRhH4", "space_group": "C2/c", "property": "refractive index and optical absorption", "method": {"name": "r²SCAN by independent particles, moved to HSE06's gap, without excitons, local fields, phonons or spin–orbit coupling", "program": "dft", "known_error": "In our tests on 54 crystals with direct gaps over 1.2 eV, it missed the refractive index measured below the gap by 3% on average, while Abbe numbers were about a quarter too high, and absorption near the edge was often only half the measured."}, "notes": ["The onsets share the error of HSE06's gap. In our tests on 13 compounds of Ru, Rh or Os without moments, to which it gave under 2.3 eV, HSE06's gap was always wider than the measured one, by 0.35 eV on average.", "Coordinates of k are in the reciprocal axes of the conventional cell.", "The remaining notes are on the crystal's structure and ground state.", "Nearly all the compounds of Fr from which the hull is built are copies of like elements' compounds, so a missing competing phase is likelier than usual.", "The gap in r²SCAN is typically 20 to 30% too narrow, by our tests."], "values": {"refractive_index_at_long_wavelengths": 2.05, "electronic_permittivity": 4.21, "refractive_index_at_589_nm": 2.39, "refractive_index_at_589_nm_by_polarisation": {"along a": 1.92, "along b": 1.92, "along c": 3.11}, "birefringence_at_long_wavelengths": 0.53, "birefringence_at_589_nm": 1.196, "abbe_number": null, "onset_of_direct_absorption_at_1_per_μm_eV": 2.22, "onset_above_band_gap_eV": 0.0, "onset_of_direct_absorption_at_10_per_μm_eV": 2.4, "direct_absorption_at_589_nm_per_μm": 0, "efficiency_of_an_ideal_solar_cell_0.5_μm_thick_by_direct_absorption_percent": 18.0}, "structure": {"cell": {"a": 6.499, "b": 13.127, "c": 4.913, "beta": 94.03}, "sites": [["Fr", "4e", 0, 0.1462, 0.25], ["Rh", "4e", 0, 0.4542, 0.25], ["H", "8f", 0.1102, 0.3658, 0.4144], ["H", "8f", 0.1516, 0.4526, 0.9829]], "relaxed_in": "r²SCAN", "starting_structure": "a guess, made by putting other elements into another crystal's structure, with its cell estimated from like compounds, by learned potentials and a fit to DFT's volumes"}, "ground_state": {"method": "r²SCAN", "program": "dft", "energy_above_hull_meV_per_atom": 47, "magnetic_order": "none"}, "notes_on_the_results": {"notes": ["Every transition is moved up by 1.00 eV, which makes the least direct gap 2.22 eV, as in HSE06. That is also its band gap.", "The transition across r²SCAN's least direct gap, at a point near k = (0.64, 0.03, −0.37), is weak: its Kane energy 2|p|²/m is 0.79 eV, as a mean over polarisations. No transition at that point up to 3.0 eV higher has a mean Kane energy of 1 eV.", "Some polarisation reaches 1 per μm at 2.22 eV, and at 3.48 eV all of them do, a spread of 1.26 eV. The first polarisation lies perpendicular to the ab plane and the last along a, 89° apart.", "Up to 9 eV, the mean ε₂, smoothed by 0.1 eV, has peaks of 3.8 at 2.7 eV, 3.3 at 5.2 eV and 3.3 at 7.0 eV.", "The mean index rises by 0.2842 from 656 to 486 nm, for an Abbe number of 4.9, which doesn't count, since the crystal absorbs at or near those wavelengths.", "Sunlight (AM1.5G) offers 10.3 mA/cm² above the band gap of 2.22 eV, of which a film 500 nm thick on a mirror, with no reflection at its front, absorbs 10.2. With only the radiative loss of a perfect absorber with that gap, a film's efficiency would be 18.0%."]}, "run_times": {"this_property": ["HSE06 single point with band energies (12 atoms, 90 k-points, bands at 5 k-points): 26 s on 16 vCPUs (Intel Xeon).", "r²SCAN single point with independent-particle optics, 2 runs (12 atoms, 90 k-points): 23 s (1 k-point for the optics, 27 empty bands) and 13 min (53 empty bands, k·p interpolation between the k-points) on 4 vCPUs (Intel Xeon).", "Together these used 60 vCPU-minutes."]}}